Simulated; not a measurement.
{"formula": "CaPuF6", "space_group": "R-3m", "property": "Bader charges", "method": {"name": "r²SCAN+U (U = 1 eV on Pu), with Bader's analysis of the density", "program": "our DFT code", "known_error": "In our tests on over 100 crystals, our DFT code's and VASP's mean charges of an element differed by 0.01 e in the median, and by about 0.3 e at most, in perchlorates, where our DFT code's match a calculation with all the electrons."}, "notes": ["A Bader charge is not an oxidation state: in a salt it's usually smaller, and in an alloy it also counts how the atoms share the space.", "Our own script averages the atoms' charges, and gives any maximum of the density on a bond between two like atoms of a non-metal or metalloid to those atoms.", "The values leave out spin–orbit coupling.", "The remaining notes are on the crystal's structure and ground state.", "An order of f orbitals can distort a crystal far more here than it really does.", "r²SCAN+U can choose the wrong magnetic order, or give one to a crystal that really has none."], "caution": "The crystal's structure or ground state is in some doubt; see the notes after the results.", "structure": {"cell": {"a": 6.143, "c": 15.778}, "sites": [["Ca", "3a", 0, 0, 0], ["Pu", "3b", 0, 0, 0.5], ["F", "18h", 0.162, 0.838, 0.5829]], "relaxed_in": "r²SCAN+U (U = 1 eV on Pu)", "starting_structure": "a calculated one from the Open Quantum Materials Database"}, "values": {"mean_charges_e": {"Ca": 1.72, "Pu": 2.8, "F": -0.75}, "mean_basin_volumes_Å3": {"Ca": 12.0, "Pu": 16.6, "F": 18.3}}, "ground_state": {"method": "r²SCAN+U", "program": "our DFT code", "energy_above_hull_meV_per_atom": 70, "magnetic_order": "ferromagnetic", "kind_of_order_is_decided_in_this_method": false}, "notes_on_the_results": {"notes": ["The basins leave out 20% of the cell, where the density is under 0.001 electrons per bohr³.", "The remaining notes are on the crystal's structure and ground state.", "The crystal's relaxation began in space group Fm-3m with 8 atoms in the primitive cell, and didn't keep that symmetry.", "The ground state's moments on plutonium are the spins alone, without the orbital moments that spin–orbit coupling brings. The real moments on plutonium, and their order, may be quite different, or they may vanish.", "The magnetic order is undecided, since the lowest states are too close to rank with confidence.", "The gap depends on the order: in r²SCAN+U and on the same k-points, another state, with opposed spins and no net moment, has a gap that is 0.06 eV wider."]}, "run_times": {"this_property": ["Our DFT code, r²SCAN+U single point with Bader charges (8 atoms, 6×6×6 k-mesh, spin-polarised): 47 s on 4 vCPUs (Intel Xeon)."]}}